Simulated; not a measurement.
{"formula": "UFe2Ni", "space_group": "P4/mmm", "property": "Bader charges", "method": {"name": "r²SCAN, with Bader's analysis of the density", "program": "our DFT code", "known_error": "In our tests on over 100 crystals, our DFT code's and VASP's mean charges of an element differed by 0.01 e in the median, and by about 0.3 e at most, in perchlorates, where our DFT code's match a calculation with all the electrons."}, "notes": ["A Bader charge is not an oxidation state: in a salt it's usually smaller, and in an alloy it also counts how the atoms share the space.", "Our own script averages the atoms' charges, and gives any maximum of the density on a bond between two like atoms of a non-metal or metalloid to those atoms.", "Electrons between the atoms, as in an electride, count as an atom's unless the density has a maximum there.", "The values leave out spin–orbit coupling.", "The remaining notes are on the crystal's structure and ground state.", "r²SCAN puts the magnetic metals Cr, Fe and Co too low in energy beside many of their compounds, so one that has been made can seem unstable, most of all where that element is among its competing phases.", "A partly filled 5f shell has several states in r²SCAN, and a calculation can end in one that is up to 0.1 eV per atom above the lowest, with another gap and another ranking of the magnetic orders. In our tests, r²SCAN's volumes for metals with moments on uranium ran from 4% too small to 7% too large.", "DFT can miss strong correlation in the 5f bands of uranium, so the real states at the Fermi level may be quite different.", "r²SCAN can give a metal moments that are too large, or that the real one lacks, and can choose the wrong order."], "caution": "The crystal's structure or ground state is in some doubt; see the notes after the results.", "structure": {"cell": {"a": 3.828, "c": 3.715}, "sites": [["U", "1a", 0, 0, 0], ["Fe", "2e", 0, 0.5, 0.5], ["Ni", "1c", 0.5, 0.5, 0]], "relaxed_in": "r²SCAN", "starting_structure": "a calculated one from the Alexandria database"}, "values": {"mean_charges_e": {"U": 0.77, "Fe": -0.13, "Ni": -0.52}, "mean_basin_volumes_Å3": {"U": 17.8, "Fe": 12.0, "Ni": 12.7}}, "ground_state": {"method": "r²SCAN", "program": "our DFT code", "energy_above_hull_meV_per_atom": 159, "magnetic_order": "ferrimagnetic"}, "notes_on_the_results": {"notes": ["The remaining notes are on the crystal's structure and ground state.", "The ground state's moments on uranium are the spins alone, without the orbital moments that spin–orbit coupling brings. The real moments on uranium, and their order, may be quite different, and in many such metals they vanish."]}, "run_times": {"this_property": ["Our DFT code, r²SCAN single point with Bader charges (4 atoms, 3,744 k-points, spin-polarised): 97 s on 4 vCPUs (Intel Xeon)."]}}